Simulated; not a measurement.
{"formula": "KMnF4·H2O", "space_group": "C2/c", "property": "surface energy and band edges", "of": {"face": "(1 1 -1)", "termination": "H, with K at 0.15 Å beneath it as cut"}, "method": {"name": "r²SCAN+U (U = 1.7 eV on Mn) on a slab", "program": "dft", "known_error": "Magnets with a gap are untested, and on ten faces of other crystals ionisation energies were on average 0.8 eV too low in r²SCAN and 0.4 eV off in HSE06, and up to 1.7 and 1.1 too low. No slab in those tests had a U."}, "notes": ["The slab was started in the crystal's magnetic order, and no other was tried at the face.", "The moments are sizes, for each element's outermost atoms, however deep those lie. Each is within a sphere whose radius is about 0.4 of its atom's shortest bond, so a change in that bond at the face changes the value by that alone.", "In the slab's middle, the orbitals that have a U started from the crystal's own filling. Near its faces they went on from a thinner slab's, which had started from that too. The free atoms were slightly shaken. The outer ions' other fillings weren't searched, and one may lie lower.", "The slab is bare and stoichiometric. A learned potential (PET-OMat) chose its cut and starting positions, from which r²SCAN+U relaxed it, with its middle held. A reconstruction may have been missed.", "The remaining notes are on the crystal's structure and ground state.", "In our tests on five chlorides and bromides, the gap in r²SCAN with a U was up to 1.5 eV too narrow. We have tested no fluoride, whose gap may be several eV too narrow.", "r²SCAN+U can choose the wrong magnetic order, or give one to a crystal that really has none."], "caution": "Some of these results are doubtful; see the notes after them.", "values": {"surface_energy_J_per_m2": 0.24, "ionisation_energy_eV": 6.01, "electron_affinity_eV": 4.01, "gap_at_face_eV": 2.0, "tensile_surface_stress_averaged_over_directions_N_per_m": 0.4, "outer_atoms_move_out_from_slab_middle_A": {"H": -0.75}, "moment_within_spheres_of_topmost_atoms_μB": {"Mn": 3.25}, "their_moment_within_spheres_in_the_crystal_μB": {"Mn": 3.26}}, "structure": {"cell": {"a": 13.706, "b": 6.181, "c": 10.332, "beta": 103.42}, "sites": [["K", "8f", 0.0784, 0.2392, 0.4432], ["Mn", "4c", 0.25, 0.25, 0], ["Mn", "4e", 0, 0.7468, 0.25], ["O", "8f", 0.2389, 0.3165, 0.1976], ["H", "8f", 0.1804, 0.4052, 0.2003], ["H", "8f", 0.2035, 0.1059, 0.7496], ["F", "8f", 0.069, 0.4689, 0.6826], ["F", "8f", 0.073, 0.0394, 0.6886], ["F", "8f", 0.1013, 0.2416, 0.9404], ["F", "8f", 0.2476, 0.4642, 0.4643]], "relaxed_in": "r²SCAN+U (U = 1.7 eV on Mn)", "starting_structure": "a measured one from the Crystallography Open Database", "slab": {"atoms": 144, "thickness_A": 20.5, "surface_cell": {"a": 7.52, "b": 11.42, "gamma": 75.9}}}, "ground_state": {"method": "r²SCAN+U", "program": "dft", "energy_above_hull_meV_per_atom": 3, "magnetic_order": "ferrimagnetic"}, "notes_on_the_results": {"notes": ["Relaxing moves H atoms by up to 1.2 Å, so the values are of a face that has rearranged, and may no longer end as it was cut.", "A calculation of the band edges in HSE06 failed.", "The cut breaks 19.2 K–F (2.67 to 3.23 Å) bonds per nm², besides 2.4 H–F (1.69 Å) contacts, for the two new faces together."]}, "run_times": {"this_property": ["The learned potential PET-OMat, first guess at the structure, which DFT may not use (36 atoms): 13 s on 4 vCPUs (AMD EPYC).", "The learned potential PET-OMat, screening and relaxations of candidate slabs, 6 runs: from 6 s (at most 96 atoms) to 15 min (at most 200 atoms, 11 faces) on 16 vCPUs, summing to 30 min.", "r²SCAN+U relaxation in a fixed cell, 11 runs (spin-polarised): from 87 s (36 atoms, 30 k-points, 6 steps) to 18 min (180 atoms, 6 k-points, cell with vacuum, 7 steps) on 16 vCPUs (Intel Xeon), summing to 69 min.", "r²SCAN+U single point, 15 runs (spin-polarised): from 17 s (36 atoms, 30 k-points) to 8.3 min (180 atoms, 8 k-points, cell with vacuum) on 16 vCPUs, summing to 34 min.", "r²SCAN+U single point with band energies, 5 runs (spin-polarised): from 20 s (36 atoms, 24 k-points, bands at 1 k-point) to 19 min (180 atoms, 8 k-points, bands at 17 k-points, cell with vacuum) on 16 vCPUs, summing to 51 min.", "HSE06 single point with band energies (36 atoms, 24 k-points, bands at 1 k-point, spin-polarised): 84 s on 16 vCPUs (Intel Xeon).", "HSE06 single point, 3 runs (108 atoms, 2 k-points, spin-polarised, cell with vacuum): 36 to 57 min each on 32 vCPUs (Intel Xeon), summing to 2.2 h.", "HSE06 single point, unfinished (108 atoms, 4 k-points, spin-polarised, cell with vacuum): 5.0 h on 32 vCPUs (Intel Xeon).", "Together these used 280 vCPU-hours.", "These runs were for 4 cuts of its faces together."]}}